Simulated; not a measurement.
{"formula": "Sr2AlRuO6", "space_group": "Fm-3m", "property": "dielectric response", "method": {"name": "r²SCAN finite displacements for the vibrations and the Born charges, by forces and Berry phases, and HSE06 perturbation theory for the electronic permittivity, at 0 K, in its magnetic order and averaged over that order's domains", "program": "dft", "known_error": "In our tests of this method on magnetic insulators in which HSE06 gave a value, most of them with a U, the electronic permittivity was typically 5% from the measured one (12 crystals, whose mean errors reached 10%), and the static one typically 7% (15, many measured at room temperature, whose mean errors reached 21%), but no tested crystal had a moment on a 4d or 5d metal."}, "notes": ["Perturbation theory here doesn't take r²SCAN with spin, so the electronic permittivity is HSE06's, on the same structure.", "The indices and the reflectance, at normal incidence, hold well below the gap and above the vibrations, and the polarisability is by Clausius and Mossotti's relation.", "Tensors have x along a and y in the plane of a and b, and a Born tensor is that of the atom at its site's listed position, with a row for each direction of the field.", "The listed frequencies are harmonic, at Γ and transverse, with each degenerate set given once. Stability away from Γ wasn't calculated.", "The remaining notes are on the crystal's structure and ground state.", "r²SCAN can choose the wrong magnetic order, or give one to a crystal that really has none."], "caution": "Some of these results are doubtful; see the notes after them.", "structure": {"cell": {"a": 7.695}, "sites": [["Sr", "8c", 0.25, 0.25, 0.25], ["Al", "4a", 0, 0, 0], ["Ru", "4b", 0.5, 0.5, 0.5], ["O", "24e", 0.2471, 0, 0]], "relaxed_in": "r²SCAN", "starting_structure": "a calculated one from the Alexandria database"}, "values": {"static_permittivity": 22.8, "electronic_permittivity": 5.17, "ionic_permittivity": 17.6, "refractive_index": 2.27, "principal_refractive_indices": [2.274, 2.274, 2.274], "birefringence": 0.0, "reflectance_below_the_gap": 0.151, "electronic_polarisability_Å3_per_formula_unit": 15.8, "static_permittivity_tensor": [[22.8, 0, 0], [0, 22.8, 0], [0, 0, 22.8]], "electronic_permittivity_tensor": [[5.17, 0, 0], [0, 5.17, 0], [0, 0, 5.17]], "born_charges_e": [{"site": "Sr", "mean": 2.54}, {"site": "Al", "mean": 4.87}, {"site": "Ru", "mean": 5.63}, {"site": "O", "mean": -2.6, "tensor": [[-4.12, 0, 0], [0, -1.84, 0], [0, 0, -1.84]]}], "infrared_active_frequencies_cm-1": [161, 331, 417, 635], "permittivity_that_each_adds": [6.24, 9.48, 0.4, 1.47], "other_optical_frequencies_cm-1": [52, 150, 295, 429, 558, 820], "highest_polar_longitudinal_frequency_cm-1": 788}, "ground_state": {"method": "r²SCAN", "program": "dft", "energy_above_hull_meV_per_atom": 0, "magnetic_order": "antiferromagnetic"}, "notes_on_the_results": {"notes": ["Of the 17.6 that the ions add to the mean permittivity, 9.48 comes from the vibration at 331 cm⁻¹ (kinetic energy 55% O, 23% Al and 22% Ru), 6.24 from that at 161 cm⁻¹ (56% Sr, 22% O and 20% Ru) and 1.47 from that at 635 cm⁻¹ (93% O). The polar vibrations' mean frequency, weighted by what each adds and taken over inverse squares, is 230 cm⁻¹.", "The lowest optical vibration's kinetic energy is 100% O, and the highest one's 100% O.", "Where the gap without exact exchange is narrow or closed, as it is here, HSE06's electronic permittivity can be far off.", "Whether it has a gap depends on its magnetic state, since it is a metal in at least one other that was tried.", "The structure's symmetry forbids piezoelectricity.", "For comparison, the crystal was relaxed again and calculated wholly in PBEsol, with a U of 3.5 eV on Ru. Its volume there is 0.9% smaller. Its gap on the k-mesh is then 0.59 eV. That gives a mean electronic permittivity of 7.12 and no firm static one, with the lowest vibration at 48i cm⁻¹. That relaxation, and any run in PBEsol with phonons or Berry phases, count in this record's times, but not in its values.", "The remaining notes are on the crystal's structure and ground state.", "Without a U, the gap in r²SCAN of a compound with moments on an open d shell can be several times too narrow.", "The ground state leaves out spin–orbit coupling, which is strong on Ru, and can change or remove the moments, and with them the order and any gap."]}, "run_times": {"this_property": ["r²SCAN finite-difference Γ-point phonons with their ground state (20 atoms, 96 k-points, spin-polarised): 2.4 min on 16 vCPUs (Intel Xeon).", "r²SCAN single point with Berry-phase polarisation, 13 runs (20 atoms, 245 k-points, spin-polarised): 9 to 49 s each on 16 vCPUs, summing to 5.9 min.", "HSE06 single point (20 atoms, 36 k-points, spin-polarised): 34 s on 16 vCPUs (Intel Xeon).", "HSE06 DFPT permittivity and Born charges with their ground state (20 atoms, 36 k-points, further k-points of its own for the field's response, spin-polarised): 5.0 min on 32 vCPUs (Intel Xeon).", "PBEsol+U single point, 3 runs (20 atoms, spin-polarised): from 6 s (36 k-points) to 25 s (256 k-points) on 4 vCPUs (AMD EPYC), summing to 47 s.", "PBEsol+U relaxation (20 atoms, 96 k-points, spin-polarised, 5 steps): 8 s on 16 vCPUs (AMD EPYC).", "PBEsol+U single point with band energies, 2 runs (20 atoms, 245 k-points, spin-polarised): 9 s (bands at 19 k-points) and 18 s (bands at 79 k-points) on 16 vCPUs (AMD EPYC).", "PBEsol+U DFPT Γ-point phonons, permittivity and Born charges with their ground state (20 atoms, 96 k-points, further k-points of its own for the field's response, spin-polarised): 2.1 min on 16 vCPUs (Intel Xeon).", "Together these used 5.8 vCPU-hours."]}}